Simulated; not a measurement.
{"formula": "SrLu2O4", "space_group": "Cmcm", "property": "elastic stiffness", "method": {"name": "r²SCAN, from the stresses under strains of about 1% with the atoms relaxed, at 0 K", "program": "dft", "known_error": "In our tests of r²SCAN on semiconductors and insulators without moments, the bulk modulus was typically 6% from the measured one (167 crystals), and the shear modulus 4%, mostly too high (57)."}, "notes": ["The constants are the independent ones, in Voigt's notation, with x along a and y in the plane of a and b.", "The first three moduli are a polycrystal's, as Hill's means of Reuss's and Voigt's bounds, and they give the sound speeds and the Debye temperature. The hydrostatic bulk modulus is a single crystal's, in the limit of zero pressure. The minimum conductivity is Cahill's estimate of what vibrations alone would carry in the same solid fully disordered, at high temperature, and isn't the crystal's.", "An elastically stable crystal can still have unstable vibrations.", "The remaining notes are on the crystal's structure and ground state.", "The gap in r²SCAN is typically 20 to 30% too narrow, by our tests."], "caution": "The crystal's structure or ground state is in some doubt; see the notes after the results.", "structure": {"cell": {"a": 3.295, "b": 10.907, "c": 10.968}, "sites": [["Sr", "4c", 0, 0.113, 0.25], ["Lu", "8f", 0, 0.3667, 0.0721], ["O", "4a", 0, 0, 0], ["O", "4c", 0, 0.4487, 0.25], ["O", "8f", 0, 0.2639, 0.6077]], "relaxed_in": "r²SCAN", "starting_structure": "a calculated one from the Materials Project"}, "values": {"bulk_modulus_GPa": 139, "shear_modulus_GPa": 73.8, "young_modulus_GPa": 188, "poisson_ratio": 0.27, "elastically_stable": true, "elastic_constants_GPa": {"C11": 297, "C12": 70.1, "C13": 61.6, "C22": 242, "C23": 113, "C33": 226, "C44": 88.4, "C55": 46.0, "C66": 78.8}, "density_g_per_cm3": 8.45, "hydrostatic_bulk_modulus_GPa": 139, "bulk_modulus_bounds_GPa": [139, 139], "shear_modulus_bounds_GPa": [70.3, 77.3], "universal_anisotropy_index": 0.5, "bulk_over_shear_modulus": 1.89, "young_moduli_along_x_y_z_GPa": [271, 180, 170], "linear_compressibilities_along_x_y_z_per_TPa": [2.29, 2.2, 2.7], "longitudinal_sound_speed_km_per_s": 5.3, "transverse_sound_speed_km_per_s": 2.95, "mean_sound_speed_km_per_s": 3.29, "debye_temperature_K": 406, "minimum_lattice_thermal_conductivity_W_per_m_K": 1.1}, "ground_state": {"method": "r²SCAN", "program": "dft", "energy_above_hull_meV_per_atom": 33, "magnetic_order": "none"}, "notes_on_the_results": {"notes": ["The remaining notes are on the crystal's structure and ground state.", "The crystal lies 33 meV per atom above another structure of this formula, one from the Materials Project in space group Pnma."]}, "run_times": {"this_property": ["r²SCAN relaxation in a fixed cell for the elastic constants, 6 runs (14 atoms, 96 k-points): from 8 s (4 steps) to 20 s (5 steps) on 16 vCPUs, summing to 83 s.", "r²SCAN relaxation in a fixed cell for the elastic constants (14 atoms, 96 k-points, 2 steps): 13 s on 4 vCPUs (Intel Xeon 6975P-C).", "Together these used 23 vCPU-minutes."]}}